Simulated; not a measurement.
{"formula": "Cs2PdWSe4", "space_group": "Fddd", "property": "Bader charges", "method": {"name": "r²SCAN+rVV10, with Bader's analysis of the density", "program": "our DFT code", "known_error": "In our tests on over 100 crystals, our DFT code's and VASP's mean charges of an element differed by 0.01 e in the median, and by about 0.3 e at most, in perchlorates, where our DFT code's match a calculation with all the electrons."}, "notes": ["A Bader charge is not an oxidation state: in a salt it's usually smaller, and in an alloy it also counts how the atoms share the space.", "Our own script averages the atoms' charges, and gives any maximum of the density on a bond between two like atoms of a non-metal or metalloid to those atoms.", "The values leave out spin–orbit coupling."], "caution": "The crystal's structure or ground state is in some doubt; see the notes after the results.", "structure": {"origin_choice": 2, "cell": {"a": 5.762, "b": 14.488, "c": 24.714}, "sites": [["Cs", "16g", 0.125, 0.125, 0.3029], ["Pd", "8a", 0.125, 0.125, 0.125], ["W", "8b", 0.125, 0.125, 0.625], ["Se", "32h", 0.1012, 0.2779, 0.8192]], "relaxed_in": "r²SCAN+rVV10", "starting_structure": "a calculated one from the Alexandria database"}, "values": {"mean_charges_e": {"Cs": 0.81, "Pd": -0.08, "W": 1.37, "Se": -0.73}, "mean_basin_volumes_Å3": {"Cs": 38.5, "Pd": 22.0, "W": 16.8, "Se": 35.6}}, "ground_state": {"method": "r²SCAN+rVV10", "program": "our DFT code", "energy_above_hull_meV_per_atom": 14, "magnetic_order": "none"}, "notes_on_the_results": {"notes": ["The remaining notes are on the crystal's structure and ground state.", "At its size, the gap in r²SCAN+rVV10 is typically 20 to 40% too narrow, by our tests, and can be under half the real one."]}, "run_times": {"this_property": ["Our DFT code, r²SCAN+rVV10 single point with Bader charges (16 atoms, 80 k-points): 11 s on 16 vCPUs (AMD EPYC)."]}}